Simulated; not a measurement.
{"material": "amorphous Sr₀.₉Ga₀.₁O₁.₀₅ on GaN", "family": "amorphous insulators on GaN and silicon carbide", "design": {"channel": "GaN", "host": "Sr", "guest": "Ga", "share": 0.1, "nitrogen": 0}, "what": "one periodic stack of amorphous Sr₀.₉Ga₀.₁O₁.₀₅ and GaN(0001), with two interfaces", "formula": "Ga126Sr49H18N120O67", "method": "Quenched from the melt with the learned potential PET-MAD, and partly relaxed in r²SCAN with the channel's inner planes held. The barriers use this stack's line-up, HSE06 edges for the channel, and dielectric-dependent PBE0 edges for the vibrating glass. The channel is two mirrored halves, whose backs are capped with hydrogen and face each other across a gap.", "check_against_measurements": {"summary": "Barriers for holes were compared with 18 photoemission values from three groups, mostly of simple oxides on GaN. A change of insulator within one group's values was 0.63 eV off, against 1.03 eV for predicting no change, but among the metal oxides alone it was hardly better than predicting no change. Barriers for electrons failed the same check (1.6 eV off, no better than no change), and oxynitrides, the interface's own dipole and the other properties are unchecked.", "properties": {"barrier for holes": {"bar": "missed, with an error in a change of 0.63 eV, where 0.5 was allowed and predicting no change gives 1.03", "least_change_taken_as_resolved": "0.65 eV"}}, "failed": {"barrier for electrons": "an error in a change of 1.63 eV, against a bar of 0.50 and 1.60 for predicting no change"}}, "known_limit": "Against 12 measured cases on GaN and SiC, ten of this method's conduction edges were within about 0.8 eV, as often high as low. MgO's was about 3 eV too low, and that of an oxide of Al and Ti 1.5 eV too high. So a change in the barrier for electrons between insulators was no better than predicting none.", "caveats": ["By our own rule, a cell is partly crystallised if its cations' strongest Bragg peak is over half a perfect crystal's. Glassy ones have 0.15 to 0.4 of it, and some lie between.", "The hybrid's gaps of these glasses can miss those of real films by about 2 eV either way. Silica's is 9.9 eV against a measured 8.9 (Afanas'ev and Stesmans, 2000), and MgO's barriers on GaN are 2.3 eV for holes and 0.1 for electrons, against a measured 1.2 and 2.8 (Supardan and colleagues, 2019)."], "quench_ps": 13.8, "partly_crystallised": false, "strongest_bragg_peak_of_the_cations": 0.304, "barriers_ev": {"electrons": 1.569, "holes": -0.193}, "r2scan_gap_at_one_k_point_ev": 1.173, "largest_force_left_ev_angstrom": 0.53, "structure_from_learned_potential": {"lattice_angstrom": [[9.567, 5.524, 0.0], [-9.567, 5.524, 0.0], [0.0, 0.0, 53.165]], "sites_fractional": [["Ga", 0.9889, 0.514, 0.5241], ["Ga", 0.1674, 0.8304, 0.5169], ["Ga", 0.9993, 0.9928, 0.53], ["Ga", 0.1763, 0.335, 0.533], ["Ga", 0.3235, 0.6669, 0.5306], ["Ga", 0.3305, 0.1513, 0.5298], ["Ga", 0.5067, 0.509, 0.5312], ["Ga", 0.668, 0.8422, 0.5301], ["Ga", 0.5, 0.9932, 0.519], ["Ga", 0.6601, 0.3314, 0.5285], ["Ga", 0.8478, 0.6633, 0.5265], ["Ga", 0.8413, 0.1728, 0.5299], ["N", 0.165, 0.6632, 0.5129], ["N", 0.3352, 0.9971, 0.5126], ["N", 0.1669, 0.1633, 0.5183], ["N", 0.3366, 0.5046, 0.5182], ["N", 0.4947, 0.8238, 0.5149], ["N", 0.4913, 0.3303, 0.5175], ["N", 0.6781, 0.6749, 0.5182], ["N", 0.8383, 0.005, 0.5168], ["N", 0.6668, 0.1645, 0.5164], ["N", 0.8163, 0.4889, 0.5122], ["N", 0.002, 0.8335, 0.5134], ["N", 0.0065, 0.3454, 0.5182], ["Ga", 0.1675, 0.6634, 0.4767], ["Ga", 0.3344, 0.0029, 0.4761], ["Ga", 0.1665, 0.1669, 0.4806], ["Ga", 0.3335, 0.4995, 0.4808], ["Ga", 0.4993, 0.8286, 0.4781], ["Ga", 0.4987, 0.334, 0.4803], ["Ga", 0.6672, 0.6671, 0.4803], ["Ga", 0.8339, 0.0006, 0.4799], ["Ga", 0.6704, 0.1701, 0.4786], ["Ga", 0.8309, 0.4987, 0.477], ["Ga", 0.9967, 0.8339, 0.4771], ["Ga", 0.0022, 0.3343, 0.4803], ["N", 0.0, 0.5, 0.4669], ["N", 0.1667, 0.8333, 0.4669], ["N", 0.0, 0.0, 0.4669], ["N", 0.1667, 0.3333, 0.4669], ["N", 0.3333, 0.6667, 0.4669], ["N", 0.3333, 0.1667, 0.4669], ["N", 0.5, 0.5, 0.4669], ["N", 0.6667, 0.8333, 0.4669], ["N", 0.5, 0.0, 0.4669], ["N", 0.6667, 0.3333, 0.4669], ["N", 0.8333, 0.6667, 0.4669], ["N", 0.8333, 0.1667, 0.4669], ["Ga", 0.0, 0.5, 0.43], ["Ga", 0.1667, 0.8333, 0.43], ["Ga", 0.0, 0.0, 0.43], ["Ga", 0.1667, 0.3333, 0.43], ["Ga", 0.3333, 0.6667, 0.43], ["Ga", 0.3333, 0.1667, 0.43], ["Ga", 0.5, 0.5, 0.43], ["Ga", 0.6667, 0.8333, 0.43], ["Ga", 0.5, 0.0, 0.43], ["Ga", 0.6667, 0.3333, 0.43], ["Ga", 0.8333, 0.6667, 0.43], ["Ga", 0.8333, 0.1667, 0.43], ["N", 0.1667, 0.6667, 0.418], ["N", 0.3333, 1.0, 0.418], ["N", 0.1667, 0.1667, 0.418], ["N", 0.3333, 0.5, 0.418], ["N", 0.5, 0.8333, 0.418], ["N", 0.5, 0.3333, 0.418], ["N", 0.6667, 0.6667, 0.418], ["N", 0.8333, 1.0, 0.418], ["N", 0.6667, 0.1667, 0.418], ["N", 0.8333, 0.5, 0.418], ["N", 0.0, 0.8333, 0.418], ["N", 1.0, 0.3333, 0.418], ["Ga", 0.1667, 0.6667, 0.3812], ["Ga", 0.3333, 1.0, 0.3812], ["Ga", 0.1667, 0.1667, 0.3812], ["Ga", 0.3333, 0.5, 0.3812], ["Ga", 0.5, 0.8333, 0.3812], ["Ga", 0.5, 0.3333, 0.3812], ["Ga", 0.6667, 0.6667, 0.3812], ["Ga", 0.8333, 1.0, 0.3812], ["Ga", 0.6667, 0.1667, 0.3812], ["Ga", 0.8333, 0.5, 0.3812], ["Ga", 0.0, 0.8333, 0.3812], ["Ga", 1.0, 0.3333, 0.3812], ["N", 0.0, 0.5, 0.3692], ["N", 0.1667, 0.8333, 0.3692], ["N", 0.0, 0.0, 0.3692], ["N", 0.1667, 0.3333, 0.3692], ["N", 0.3333, 0.6667, 0.3692], ["N", 0.3333, 0.1667, 0.3692], ["N", 0.5, 0.5, 0.3692], ["N", 0.6667, 0.8333, 0.3692], ["N", 0.5, 0.0, 0.3692], ["N", 0.6667, 0.3333, 0.3692], ["N", 0.8333, 0.6667, 0.3692], ["N", 0.8333, 0.1667, 0.3692], ["Ga", 0.0, 0.5, 0.3323], ["Ga", 0.1667, 0.8333, 0.3323], ["Ga", 0.0, 0.0, 0.3323], ["Ga", 0.1667, 0.3333, 0.3323], ["Ga", 0.3333, 0.6667, 0.3323], ["Ga", 0.3333, 0.1667, 0.3323], ["Ga", 0.5, 0.5, 0.3323], ["Ga", 0.6667, 0.8333, 0.3323], ["Ga", 0.5, 0.0, 0.3323], ["Ga", 0.6667, 0.3333, 0.3323], ["Ga", 0.8333, 0.6667, 0.3323], ["Ga", 0.8333, 0.1667, 0.3323], ["N", 0.1667, 0.6667, 0.3203], ["N", 0.3333, 1.0, 0.3203], ["N", 0.1667, 0.1667, 0.3203], ["N", 0.3333, 0.5, 0.3203], ["N", 0.5, 0.8333, 0.3203], ["N", 0.5, 0.3333, 0.3203], ["N", 0.6667, 0.6667, 0.3203], ["N", 0.8333, 1.0, 0.3203], ["N", 0.6667, 0.1667, 0.3203], ["N", 0.8333, 0.5, 0.3203], ["N", 0.0, 0.8333, 0.3203], ["N", 1.0, 0.3333, 0.3203], ["H", 0.3333, 1.0, 0.3011], ["H", 0.1667, 0.1667, 0.3011], ["H", 0.3333, 0.5, 0.3011], ["H", 0.5, 0.8333, 0.3011], ["H", 0.6667, 0.6667, 0.3011], ["H", 0.6667, 0.1667, 0.3011], ["H", 0.8333, 0.5, 0.3011], ["H", 0.0, 0.8333, 0.3011], ["H", 1.0, 0.3333, 0.3011], ["Ga", 0.0097, 0.5038, 0.9978], ["Ga", 0.1575, 0.8345, 0.9986], ["Ga", 0.9997, 0.0009, 0.0085], ["Ga", 0.1701, 0.3307, 0.9985], ["Ga", 0.3393, 0.6639, 0.9994], ["Ga", 0.3385, 0.1644, 0.9981], ["Ga", 0.5123, 0.4967, 0.9982], ["Ga", 0.6696, 0.8346, 0.9969], ["Ga", 0.4985, 0.9965, 0.9979], ["Ga", 0.6747, 0.3346, 0.9985], ["Ga", 0.8277, 0.6661, 0.0092], ["Ga", 0.8335, 0.1718, 0.0063], ["N", 0.1718, 0.6714, 0.0111], ["N", 0.3301, 0.9954, 0.0112], ["N", 0.1694, 0.166, 0.012], ["N", 0.3389, 0.4942, 0.011], ["N", 0.5043, 0.8326, 0.0112], ["N", 0.5051, 0.3285, 0.0119], ["N", 0.6643, 0.6712, 0.0135], ["N", 0.8331, 0.003, 0.0126], ["N", 0.6639, 0.1634, 0.0126], ["N", 0.8427, 0.5052, 0.0121], ["N", 0.9964, 0.8334, 0.0147], ["N", 0.0042, 0.3366, 0.0118], ["Ga", 0.1682, 0.6679, 0.0479], ["Ga", 0.3334, 0.9997, 0.0479], ["Ga", 0.1709, 0.1701, 0.0494], ["Ga", 0.335, 0.5, 0.048], ["Ga", 0.5, 0.8335, 0.0479], ["Ga", 0.5006, 0.3329, 0.0482], ["Ga", 0.6627, 0.667, 0.0499], ["Ga", 0.8303, 0.9984, 0.0503], ["Ga", 0.6634, 0.1657, 0.0493], ["Ga", 0.8344, 0.4972, 0.0494], ["Ga", 0.0022, 0.8331, 0.0514], ["Ga", 0.0028, 0.336, 0.0492], ["N", 0.0, 0.5, 0.0609], ["N", 0.1667, 0.8333, 0.0609], ["N", 0.0, 0.0, 0.0609], ["N", 0.1667, 0.3333, 0.0609], ["N", 0.3333, 0.6667, 0.0609], ["N", 0.3333, 0.1667, 0.0609], ["N", 0.5, 0.5, 0.0609], ["N", 0.6667, 0.8333, 0.0609], ["N", 0.5, 0.0, 0.0609], ["N", 0.6667, 0.3333, 0.0609], ["N", 0.8333, 0.6667, 0.0609], ["N", 0.8333, 0.1667, 0.0609], ["Ga", 0.0, 0.5, 0.0977], ["Ga", 0.1667, 0.8333, 0.0977], ["Ga", 0.0, 0.0, 0.0977], ["Ga", 0.1667, 0.3333, 0.0977], ["Ga", 0.3333, 0.6667, 0.0977], ["Ga", 0.3333, 0.1667, 0.0977], ["Ga", 0.5, 0.5, 0.0977], ["Ga", 0.6667, 0.8333, 0.0977], ["Ga", 0.5, 0.0, 0.0977], ["Ga", 0.6667, 0.3333, 0.0977], ["Ga", 0.8333, 0.6667, 0.0977], ["Ga", 0.8333, 0.1667, 0.0977], ["N", 0.1667, 0.6667, 0.1097], ["N", 0.3333, 1.0, 0.1097], ["N", 0.1667, 0.1667, 0.1097], ["N", 0.3333, 0.5, 0.1097], ["N", 0.5, 0.8333, 0.1097], ["N", 0.5, 0.3333, 0.1097], ["N", 0.6667, 0.6667, 0.1097], ["N", 0.8333, 1.0, 0.1097], ["N", 0.6667, 0.1667, 0.1097], ["N", 0.8333, 0.5, 0.1097], ["N", 0.0, 0.8333, 0.1097], ["N", 1.0, 0.3333, 0.1097], ["Ga", 0.1667, 0.6667, 0.1466], ["Ga", 0.3333, 1.0, 0.1466], ["Ga", 0.1667, 0.1667, 0.1466], ["Ga", 0.3333, 0.5, 0.1466], ["Ga", 0.5, 0.8333, 0.1466], ["Ga", 0.5, 0.3333, 0.1466], ["Ga", 0.6667, 0.6667, 0.1466], ["Ga", 0.8333, 1.0, 0.1466], ["Ga", 0.6667, 0.1667, 0.1466], ["Ga", 0.8333, 0.5, 0.1466], ["Ga", 0.0, 0.8333, 0.1466], ["Ga", 1.0, 0.3333, 0.1466], ["N", 0.0, 0.5, 0.1586], ["N", 0.1667, 0.8333, 0.1586], ["N", 0.0, 0.0, 0.1586], ["N", 0.1667, 0.3333, 0.1586], ["N", 0.3333, 0.6667, 0.1586], ["N", 0.3333, 0.1667, 0.1586], ["N", 0.5, 0.5, 0.1586], ["N", 0.6667, 0.8333, 0.1586], ["N", 0.5, 0.0, 0.1586], ["N", 0.6667, 0.3333, 0.1586], ["N", 0.8333, 0.6667, 0.1586], ["N", 0.8333, 0.1667, 0.1586], ["Ga", 0.0, 0.5, 0.1954], ["Ga", 0.1667, 0.8333, 0.1954], ["Ga", 0.0, 0.0, 0.1954], ["Ga", 0.1667, 0.3333, 0.1954], ["Ga", 0.3333, 0.6667, 0.1954], ["Ga", 0.3333, 0.1667, 0.1954], ["Ga", 0.5, 0.5, 0.1954], ["Ga", 0.6667, 0.8333, 0.1954], ["Ga", 0.5, 0.0, 0.1954], ["Ga", 0.6667, 0.3333, 0.1954], ["Ga", 0.8333, 0.6667, 0.1954], ["Ga", 0.8333, 0.1667, 0.1954], ["N", 0.1667, 0.6667, 0.2074], ["N", 0.3333, 1.0, 0.2074], ["N", 0.1667, 0.1667, 0.2074], ["N", 0.3333, 0.5, 0.2074], ["N", 0.5, 0.8333, 0.2074], ["N", 0.5, 0.3333, 0.2074], ["N", 0.6667, 0.6667, 0.2074], ["N", 0.8333, 1.0, 0.2074], ["N", 0.6667, 0.1667, 0.2074], ["N", 0.8333, 0.5, 0.2074], ["N", 0.0, 0.8333, 0.2074], ["N", 1.0, 0.3333, 0.2074], ["H", 0.3333, 1.0, 0.2266], ["H", 0.1667, 0.1667, 0.2266], ["H", 0.3333, 0.5, 0.2266], ["H", 0.5, 0.8333, 0.2266], ["H", 0.6667, 0.6667, 0.2266], ["H", 0.6667, 0.1667, 0.2266], ["H", 0.8333, 0.5, 0.2266], ["H", 0.0, 0.8333, 0.2266], ["H", 1.0, 0.3333, 0.2266], ["O", 0.8806, 0.6126, 0.9109], ["O", 0.661, 0.3319, 0.5625], ["Sr", 0.7264, 0.0856, 0.7556], ["O", 0.6524, 0.5785, 0.6701], ["O", 0.8325, 0.1439, 0.713], ["Sr", 0.8309, 0.7709, 0.8134], ["Sr", 0.4779, 0.6047, 0.7575], ["Sr", 0.8667, 0.5908, 0.9531], ["O", 0.296, 0.8007, 0.8058], ["O", 0.0022, 0.4657, 0.7222], ["Sr", 0.6667, 0.0042, 0.9347], ["O", 0.5695, 0.8693, 0.6644], ["O", 0.5948, 0.8122, 0.9035], ["O", 0.3465, 0.5211, 0.8589], ["Sr", 0.5138, 0.3406, 0.6547], ["Sr", 0.5374, 0.812, 0.8138], ["Ga", 0.1234, 0.7868, 0.802], ["Sr", 0.7451, 0.9097, 0.6968], ["Sr", 0.1392, 0.4681, 0.8367], ["O", 0.2799, 0.6911, 0.5626], ["O", 0.186, 0.3391, 0.5677], ["O", 0.7031, 0.1806, 0.9045], ["O", 0.3252, 0.1658, 0.9645], ["O", 0.5105, 0.435, 0.9106], ["O", 0.6913, 0.0466, 0.6161], ["O", 0.352, 0.3272, 0.7559], ["Sr", 0.4386, 0.3009, 0.5821], ["O", 0.335, 0.182, 0.8599], ["Sr", 0.5862, 0.3344, 0.7675], ["O", 0.1088, 0.8181, 0.6627], ["Sr", 0.0855, 0.0608, 0.8528], ["O", 0.9747, 0.6761, 0.6091], ["Sr", 0.4363, 0.6116, 0.6664], ["Sr", 0.0171, 0.9112, 0.7395], ["Sr", 0.1103, 0.6133, 0.6381], ["O", 0.9151, 0.2729, 0.8507], ["Sr", 0.77, 0.2811, 0.6322], ["O", 0.3394, 0.6402, 0.965], ["O", 0.1401, 0.1141, 0.712], ["Sr", 0.2041, 0.3626, 0.6168], ["O", 0.2226, 0.7846, 0.7168], ["Sr", 0.2888, 0.3387, 0.8919], ["O", 0.6467, 0.4436, 0.7221], ["Sr", 0.2235, 0.1552, 0.7881], ["Sr", 0.6111, 0.1011, 0.5772], ["Sr", 0.5254, 0.6345, 0.9378], ["O", 0.7888, 0.9442, 0.8296], ["Sr", 0.004, 0.5224, 0.7667], ["O", 0.3199, 0.601, 0.6252], ["O", 0.9235, 0.7739, 0.8572], ["Sr", 0.6967, 0.2629, 0.7049], ["O", 0.1422, 0.3129, 0.9642], ["O", 0.9812, 0.9255, 0.562], ["Sr", 0.7, 0.6058, 0.8846], ["Sr", 0.8951, 0.4055, 0.8907], ["O", 0.5335, 0.5321, 0.5655], ["Sr", 0.3681, 0.0285, 0.8288], ["O", 0.6404, 0.8901, 0.5616], ["Sr", 0.9729, 0.6376, 0.6953], ["O", 0.9543, 0.6162, 0.552], ["O", 0.2772, 0.2902, 0.6521], ["O", 0.1197, 0.9396, 0.8155], ["Sr", 0.078, 0.8219, 0.8942], ["Sr", 0.1089, 0.2725, 0.7394], ["Sr", 0.4781, 0.6965, 0.5894], ["Ga", 0.1778, 0.4828, 0.9504], ["Sr", 0.4777, 0.1147, 0.8862], ["O", 0.2296, 0.5103, 0.9177], ["O", 0.8295, 0.2935, 0.7846], ["O", 0.1683, 0.2703, 0.8194], ["O", 0.8608, 0.4106, 0.6702], ["O", 0.709, 0.8517, 0.9639], ["O", 0.0448, 0.5243, 0.9634], ["Sr", 0.7434, 0.0314, 0.8698], ["Sr", 0.4303, 0.4022, 0.8298], ["O", 0.5259, 0.1269, 0.7434], ["O", 0.5918, 0.5116, 0.9676], ["O", 0.0983, 0.0662, 0.9022], ["O", 0.5823, 0.6154, 0.8031], ["O", 0.701, 0.7872, 0.6163], ["Sr", 0.1241, 0.8262, 0.577], ["Sr", 0.3509, 0.7046, 0.8857], ["O", 0.9737, 0.6158, 0.8139], ["O", 0.0835, 0.7803, 0.7681], ["O", 0.5484, 0.665, 0.7131], ["O", 0.2152, 0.5694, 0.6848], ["Ga", 0.6993, 0.9211, 0.6385], ["O", 0.7354, 0.3435, 0.967], ["Sr", 0.925, 0.1571, 0.8075], ["O", 0.8493, 0.7564, 0.7102], ["Sr", 0.5377, 0.2954, 0.9426], ["O", 0.3413, 0.0838, 0.5615], ["O", 0.3172, 0.8919, 0.9047], ["O", 0.5594, 0.0377, 0.8493], ["Ga", 0.9451, 0.6216, 0.8489], ["O", 0.9921, 0.082, 0.7676], ["O", 0.5604, 0.8587, 0.7702], ["Sr", 0.3533, 0.8629, 0.7576], ["Sr", 0.1257, 0.0549, 0.6686], ["Sr", 0.7199, 0.2844, 0.8276], ["O", 0.6088, 0.3498, 0.6143], ["Sr", 0.8545, 0.7394, 0.6434], ["Sr", 0.8505, 0.9994, 0.5873], ["Sr", 0.0283, 0.4347, 0.5764], ["O", 0.4872, 0.2385, 0.8063], ["O", 0.0945, 0.833, 0.9663], ["O", 0.8484, 0.1953, 0.564], ["Ga", 0.1955, 0.6043, 0.7184], ["Sr", 0.7572, 0.5524, 0.5862], ["Sr", 0.1073, 0.0759, 0.9458], ["Sr", 0.2864, 0.8208, 0.9463], ["Ga", 0.6679, 0.5998, 0.7053], ["O", 0.0906, 0.6222, 0.8663], ["Sr", 0.3569, 0.8978, 0.6786], ["Sr", 0.0072, 0.3265, 0.6834], ["O", 0.8759, 0.9769, 0.6553], ["Sr", 0.3896, 0.22, 0.7186], ["O", 0.4986, 0.9954, 0.9641], ["O", 0.0028, 0.3779, 0.6194], ["O", 0.2463, 0.5759, 0.7501], ["O", 0.7695, 0.4701, 0.857], ["O", 0.4694, 0.1473, 0.6811]]}, "structure_after_r2scan": {"lattice_angstrom": [[9.567, 5.524, 0.0], [-9.567, 5.524, 0.0], [0.0, 0.0, 53.165]], "sites_fractional": [["Ga", 0.991, 0.5171, 0.524], ["Ga", 0.1657, 0.8295, 0.5194], ["Ga", 0.9981, 0.9961, 0.53], ["Ga", 0.1707, 0.3356, 0.5333], ["Ga", 0.323, 0.6657, 0.5307], ["Ga", 0.333, 0.156, 0.5299], ["Ga", 0.5019, 0.5034, 0.5319], ["Ga", 0.6645, 0.837, 0.5302], ["Ga", 0.4989, 0.9922, 0.5206], ["Ga", 0.6634, 0.3343, 0.5278], ["Ga", 0.8472, 0.6642, 0.5267], ["Ga", 0.8347, 0.169, 0.5299], ["N", 0.1661, 0.6652, 0.5128], ["N", 0.3335, 0.9966, 0.5136], ["N", 0.1671, 0.1659, 0.5183], ["N", 0.3341, 0.5025, 0.5182], ["N", 0.4935, 0.8235, 0.5149], ["N", 0.4931, 0.331, 0.5171], ["N", 0.6747, 0.6701, 0.5185], ["N", 0.8344, 0.0025, 0.5166], ["N", 0.6642, 0.1639, 0.5159], ["N", 0.8198, 0.4927, 0.5118], ["N", 0.0021, 0.8362, 0.5139], ["N", 0.0023, 0.3441, 0.5184], ["Ga", 0.1678, 0.6647, 0.477], ["Ga", 0.334, 0.0023, 0.477], ["Ga", 0.1665, 0.1673, 0.4808], ["Ga", 0.3333, 0.4994, 0.481], ["Ga", 0.4991, 0.8291, 0.4785], ["Ga", 0.4987, 0.3341, 0.4803], ["Ga", 0.667, 0.6666, 0.4806], ["Ga", 0.8334, 0.0003, 0.4801], ["Ga", 0.6693, 0.1691, 0.4788], ["Ga", 0.8312, 0.499, 0.4769], ["Ga", 0.9977, 0.8342, 0.4777], ["Ga", 0.0017, 0.3343, 0.4806], ["N", 0.0, 0.5, 0.4669], ["N", 0.1667, 0.8333, 0.4669], ["N", 0.0, 0.0, 0.4669], ["N", 0.1667, 0.3333, 0.4669], ["N", 0.3333, 0.6667, 0.4669], ["N", 0.3333, 0.1667, 0.4669], ["N", 0.5, 0.5, 0.4669], ["N", 0.6667, 0.8333, 0.4669], ["N", 0.5, 0.0, 0.4669], ["N", 0.6667, 0.3333, 0.4669], ["N", 0.8333, 0.6667, 0.4669], ["N", 0.8333, 0.1667, 0.4669], ["Ga", 0.0, 0.5, 0.43], ["Ga", 0.1667, 0.8333, 0.43], ["Ga", 0.0, 0.0, 0.43], ["Ga", 0.1667, 0.3333, 0.43], ["Ga", 0.3333, 0.6667, 0.43], ["Ga", 0.3333, 0.1667, 0.43], ["Ga", 0.5, 0.5, 0.43], ["Ga", 0.6667, 0.8333, 0.43], ["Ga", 0.5, 0.0, 0.43], ["Ga", 0.6667, 0.3333, 0.43], ["Ga", 0.8333, 0.6667, 0.43], ["Ga", 0.8333, 0.1667, 0.43], ["N", 0.1667, 0.6667, 0.418], ["N", 0.3333, 1.0, 0.418], ["N", 0.1667, 0.1667, 0.418], ["N", 0.3333, 0.5, 0.418], ["N", 0.5, 0.8333, 0.418], ["N", 0.5, 0.3333, 0.418], ["N", 0.6667, 0.6667, 0.418], ["N", 0.8333, 1.0, 0.418], ["N", 0.6667, 0.1667, 0.418], ["N", 0.8333, 0.5, 0.418], ["N", 0.0, 0.8333, 0.418], ["N", 1.0, 0.3333, 0.418], ["Ga", 0.1667, 0.6667, 0.3812], ["Ga", 0.3333, 1.0, 0.3812], ["Ga", 0.1667, 0.1667, 0.3812], ["Ga", 0.3333, 0.5, 0.3812], ["Ga", 0.5, 0.8333, 0.3812], ["Ga", 0.5, 0.3333, 0.3812], ["Ga", 0.6667, 0.6667, 0.3812], ["Ga", 0.8333, 1.0, 0.3812], ["Ga", 0.6667, 0.1667, 0.3812], ["Ga", 0.8333, 0.5, 0.3812], ["Ga", 0.0, 0.8333, 0.3812], ["Ga", 1.0, 0.3333, 0.3812], ["N", 0.0, 0.5, 0.3692], ["N", 0.1667, 0.8333, 0.3692], ["N", 0.0, 0.0, 0.3692], ["N", 0.1667, 0.3333, 0.3692], ["N", 0.3333, 0.6667, 0.3692], ["N", 0.3333, 0.1667, 0.3692], ["N", 0.5, 0.5, 0.3692], ["N", 0.6667, 0.8333, 0.3692], ["N", 0.5, 0.0, 0.3692], ["N", 0.6667, 0.3333, 0.3692], ["N", 0.8333, 0.6667, 0.3692], ["N", 0.8333, 0.1667, 0.3692], ["Ga", 0.0, 0.5, 0.3323], ["Ga", 0.1667, 0.8333, 0.3323], ["Ga", 0.0, 0.0, 0.3323], ["Ga", 0.1667, 0.3333, 0.3323], ["Ga", 0.3333, 0.6667, 0.3323], ["Ga", 0.3333, 0.1667, 0.3323], ["Ga", 0.5, 0.5, 0.3323], ["Ga", 0.6667, 0.8333, 0.3323], ["Ga", 0.5, 0.0, 0.3323], ["Ga", 0.6667, 0.3333, 0.3323], ["Ga", 0.8333, 0.6667, 0.3323], ["Ga", 0.8333, 0.1667, 0.3323], ["N", 0.1667, 0.6667, 0.3203], ["N", 0.3333, 1.0, 0.3203], ["N", 0.1667, 0.1667, 0.3203], ["N", 0.3333, 0.5, 0.3203], ["N", 0.5, 0.8333, 0.3203], ["N", 0.5, 0.3333, 0.3203], ["N", 0.6667, 0.6667, 0.3203], ["N", 0.8333, 1.0, 0.3203], ["N", 0.6667, 0.1667, 0.3203], ["N", 0.8333, 0.5, 0.3203], ["N", 0.0, 0.8333, 0.3203], ["N", 1.0, 0.3333, 0.3203], ["H", 0.3333, 1.0, 0.3011], ["H", 0.1667, 0.1667, 0.3011], ["H", 0.3333, 0.5, 0.3011], ["H", 0.5, 0.8333, 0.3011], ["H", 0.6667, 0.6667, 0.3011], ["H", 0.6667, 0.1667, 0.3011], ["H", 0.8333, 0.5, 0.3011], ["H", 0.0, 0.8333, 0.3011], ["H", 1.0, 0.3333, 0.3011], ["Ga", 0.0094, 0.5056, 0.9977], ["Ga", 0.1583, 0.8359, 0.9984], ["Ga", 0.9998, 0.0011, 0.0074], ["Ga", 0.1701, 0.3329, 0.9984], ["Ga", 0.3394, 0.6658, 0.9993], ["Ga", 0.3395, 0.1671, 0.9974], ["Ga", 0.5138, 0.5001, 0.9978], ["Ga", 0.6701, 0.8384, 0.9966], ["Ga", 0.4979, 0.9976, 0.9975], ["Ga", 0.6742, 0.3352, 0.9979], ["Ga", 0.8266, 0.6667, 0.0077], ["Ga", 0.8337, 0.1735, 0.0054], ["N", 0.172, 0.6727, 0.0112], ["N", 0.3304, 0.9979, 0.0111], ["N", 0.1694, 0.1674, 0.0117], ["N", 0.3394, 0.496, 0.0109], ["N", 0.5042, 0.8345, 0.0112], ["N", 0.5059, 0.3315, 0.0116], ["N", 0.665, 0.6742, 0.0134], ["N", 0.8344, 0.0053, 0.0125], ["N", 0.664, 0.1645, 0.0123], ["N", 0.8419, 0.5058, 0.0119], ["N", 0.996, 0.8335, 0.0143], ["N", 0.0043, 0.3383, 0.0118], ["Ga", 0.1682, 0.6681, 0.0478], ["Ga", 0.3335, 0.0, 0.0476], ["Ga", 0.1706, 0.1699, 0.049], ["Ga", 0.3352, 0.5, 0.0477], ["Ga", 0.5002, 0.8338, 0.0477], ["Ga", 0.5007, 0.3331, 0.0478], ["Ga", 0.6632, 0.6674, 0.0495], ["Ga", 0.8306, 0.9989, 0.0499], ["Ga", 0.6634, 0.1657, 0.0489], ["Ga", 0.8344, 0.498, 0.0489], ["Ga", 0.0016, 0.8328, 0.0508], ["Ga", 0.0025, 0.3359, 0.0489], ["N", 0.0, 0.5, 0.0609], ["N", 0.1667, 0.8333, 0.0609], ["N", 0.0, 0.0, 0.0609], ["N", 0.1667, 0.3333, 0.0609], ["N", 0.3333, 0.6667, 0.0609], ["N", 0.3333, 0.1667, 0.0609], ["N", 0.5, 0.5, 0.0609], ["N", 0.6667, 0.8333, 0.0609], ["N", 0.5, 0.0, 0.0609], ["N", 0.6667, 0.3333, 0.0609], ["N", 0.8333, 0.6667, 0.0609], ["N", 0.8333, 0.1667, 0.0609], ["Ga", 0.0, 0.5, 0.0977], ["Ga", 0.1667, 0.8333, 0.0977], ["Ga", 0.0, 0.0, 0.0977], ["Ga", 0.1667, 0.3333, 0.0977], ["Ga", 0.3333, 0.6667, 0.0977], ["Ga", 0.3333, 0.1667, 0.0977], ["Ga", 0.5, 0.5, 0.0977], ["Ga", 0.6667, 0.8333, 0.0977], ["Ga", 0.5, 0.0, 0.0977], ["Ga", 0.6667, 0.3333, 0.0977], ["Ga", 0.8333, 0.6667, 0.0977], ["Ga", 0.8333, 0.1667, 0.0977], ["N", 0.1667, 0.6667, 0.1097], ["N", 0.3333, 1.0, 0.1097], ["N", 0.1667, 0.1667, 0.1097], ["N", 0.3333, 0.5, 0.1097], ["N", 0.5, 0.8333, 0.1097], ["N", 0.5, 0.3333, 0.1097], ["N", 0.6667, 0.6667, 0.1097], ["N", 0.8333, 1.0, 0.1097], ["N", 0.6667, 0.1667, 0.1097], ["N", 0.8333, 0.5, 0.1097], ["N", 0.0, 0.8333, 0.1097], ["N", 1.0, 0.3333, 0.1097], ["Ga", 0.1667, 0.6667, 0.1466], ["Ga", 0.3333, 1.0, 0.1466], ["Ga", 0.1667, 0.1667, 0.1466], ["Ga", 0.3333, 0.5, 0.1466], ["Ga", 0.5, 0.8333, 0.1466], ["Ga", 0.5, 0.3333, 0.1466], ["Ga", 0.6667, 0.6667, 0.1466], ["Ga", 0.8333, 1.0, 0.1466], ["Ga", 0.6667, 0.1667, 0.1466], ["Ga", 0.8333, 0.5, 0.1466], ["Ga", 0.0, 0.8333, 0.1466], ["Ga", 1.0, 0.3333, 0.1466], ["N", 0.0, 0.5, 0.1586], ["N", 0.1667, 0.8333, 0.1586], ["N", 0.0, 0.0, 0.1586], ["N", 0.1667, 0.3333, 0.1586], ["N", 0.3333, 0.6667, 0.1586], ["N", 0.3333, 0.1667, 0.1586], ["N", 0.5, 0.5, 0.1586], ["N", 0.6667, 0.8333, 0.1586], ["N", 0.5, 0.0, 0.1586], ["N", 0.6667, 0.3333, 0.1586], ["N", 0.8333, 0.6667, 0.1586], ["N", 0.8333, 0.1667, 0.1586], ["Ga", 0.0, 0.5, 0.1954], ["Ga", 0.1667, 0.8333, 0.1954], ["Ga", 0.0, 0.0, 0.1954], ["Ga", 0.1667, 0.3333, 0.1954], ["Ga", 0.3333, 0.6667, 0.1954], ["Ga", 0.3333, 0.1667, 0.1954], ["Ga", 0.5, 0.5, 0.1954], ["Ga", 0.6667, 0.8333, 0.1954], ["Ga", 0.5, 0.0, 0.1954], ["Ga", 0.6667, 0.3333, 0.1954], ["Ga", 0.8333, 0.6667, 0.1954], ["Ga", 0.8333, 0.1667, 0.1954], ["N", 0.1667, 0.6667, 0.2074], ["N", 0.3333, 1.0, 0.2074], ["N", 0.1667, 0.1667, 0.2074], ["N", 0.3333, 0.5, 0.2074], ["N", 0.5, 0.8333, 0.2074], ["N", 0.5, 0.3333, 0.2074], ["N", 0.6667, 0.6667, 0.2074], ["N", 0.8333, 1.0, 0.2074], ["N", 0.6667, 0.1667, 0.2074], ["N", 0.8333, 0.5, 0.2074], ["N", 0.0, 0.8333, 0.2074], ["N", 1.0, 0.3333, 0.2074], ["H", 0.3333, 1.0, 0.2266], ["H", 0.1667, 0.1667, 0.2266], ["H", 0.3333, 0.5, 0.2266], ["H", 0.5, 0.8333, 0.2266], ["H", 0.6667, 0.6667, 0.2266], ["H", 0.6667, 0.1667, 0.2266], ["H", 0.8333, 0.5, 0.2266], ["H", 0.0, 0.8333, 0.2266], ["H", 1.0, 0.3333, 0.2266], ["O", 0.88, 0.6297, 0.9099], ["O", 0.6882, 0.3502, 0.5611], ["Sr", 0.7356, 0.1185, 0.7523], ["O", 0.6202, 0.5722, 0.6705], ["O", 0.8277, 0.1696, 0.7089], ["Sr", 0.8198, 0.788, 0.8129], ["Sr", 0.4851, 0.6286, 0.757], ["Sr", 0.8692, 0.5945, 0.9518], ["O", 0.2963, 0.8426, 0.7997], ["O", 0.0037, 0.4909, 0.7217], ["Sr", 0.6669, 0.0187, 0.9334], ["O", 0.557, 0.8849, 0.6636], ["O", 0.5919, 0.8243, 0.9037], ["O", 0.3341, 0.5267, 0.8598], ["Sr", 0.4896, 0.3463, 0.6506], ["Sr", 0.5354, 0.8466, 0.8106], ["Ga", 0.1197, 0.8203, 0.7962], ["Sr", 0.736, 0.9346, 0.6952], ["Sr", 0.1319, 0.4805, 0.8368], ["O", 0.2742, 0.6849, 0.5625], ["O", 0.1716, 0.3368, 0.568], ["O", 0.689, 0.199, 0.904], ["O", 0.3298, 0.1756, 0.964], ["O", 0.5142, 0.4522, 0.91], ["O", 0.6763, 0.0514, 0.6161], ["O", 0.3628, 0.3518, 0.7528], ["Sr", 0.3844, 0.2865, 0.5871], ["O", 0.3249, 0.1944, 0.8588], ["Sr", 0.5936, 0.357, 0.7666], ["O", 0.125, 0.8376, 0.6614], ["Sr", 0.0762, 0.0768, 0.8495], ["O", 0.9472, 0.6873, 0.6098], ["Sr", 0.4308, 0.6327, 0.6688], ["Sr", 0.9985, 0.9423, 0.7377], ["Sr", 0.0791, 0.6176, 0.6368], ["O", 0.9033, 0.291, 0.8496], ["Sr", 0.7425, 0.2737, 0.6379], ["O", 0.3399, 0.6425, 0.9652], ["O", 0.1544, 0.1249, 0.7093], ["Sr", 0.1641, 0.3556, 0.6161], ["O", 0.2609, 0.7839, 0.7105], ["Sr", 0.287, 0.3465, 0.8915], ["O", 0.6661, 0.4884, 0.7245], ["Sr", 0.2237, 0.1877, 0.7853], ["Sr", 0.6002, 0.1301, 0.5803], ["Sr", 0.5282, 0.6453, 0.9372], ["O", 0.7893, 0.9707, 0.8281], ["Sr", 0.006, 0.543, 0.7664], ["O", 0.2951, 0.5888, 0.6281], ["O", 0.9289, 0.8016, 0.8558], ["Sr", 0.7248, 0.3235, 0.7052], ["O", 0.1399, 0.3163, 0.9642], ["O", 0.9803, 0.9386, 0.5624], ["Sr", 0.7016, 0.629, 0.8837], ["Sr", 0.8828, 0.4231, 0.8877], ["O", 0.513, 0.5138, 0.5663], ["Sr", 0.3599, 0.0521, 0.826], ["O", 0.6295, 0.8674, 0.562], ["Sr", 0.0043, 0.6827, 0.6971], ["O", 0.9593, 0.6276, 0.5516], ["O", 0.2557, 0.2343, 0.6366], ["O", 0.1104, 0.9683, 0.8106], ["Sr", 0.0776, 0.841, 0.8928], ["Sr", 0.1411, 0.313, 0.7347], ["Sr", 0.4585, 0.6867, 0.5907], ["Ga", 0.1779, 0.4871, 0.9502], ["Sr", 0.4655, 0.1213, 0.8841], ["O", 0.2329, 0.5242, 0.918], ["O", 0.8156, 0.3167, 0.7833], ["O", 0.161, 0.291, 0.8179], ["O", 0.8901, 0.4677, 0.6685], ["O", 0.7133, 0.866, 0.9639], ["O", 0.0449, 0.5279, 0.9635], ["Sr", 0.7382, 0.0542, 0.8671], ["Sr", 0.4243, 0.4262, 0.8287], ["O", 0.5326, 0.1556, 0.7403], ["O", 0.6002, 0.5228, 0.9676], ["O", 0.1004, 0.0816, 0.9026], ["O", 0.5723, 0.6443, 0.803], ["O", 0.6742, 0.7794, 0.6181], ["Sr", 0.1058, 0.8339, 0.5793], ["Sr", 0.3487, 0.7136, 0.8853], ["O", 0.9759, 0.6515, 0.8107], ["O", 0.0784, 0.8044, 0.762], ["O", 0.5648, 0.7028, 0.7133], ["O", 0.2287, 0.4992, 0.6943], ["Ga", 0.6835, 0.9253, 0.6378], ["O", 0.7329, 0.3427, 0.9664], ["Sr", 0.9199, 0.1802, 0.8044], ["O", 0.8572, 0.7886, 0.7018], ["Sr", 0.5413, 0.3043, 0.9405], ["O", 0.3481, 0.0978, 0.562], ["O", 0.3126, 0.9009, 0.9041], ["O", 0.5526, 0.0581, 0.8466], ["Ga", 0.9498, 0.6502, 0.8459], ["O", 0.9935, 0.1244, 0.7634], ["O", 0.5701, 0.8909, 0.7673], ["Sr", 0.3623, 0.8897, 0.7533], ["Sr", 0.1049, 0.0483, 0.6656], ["Sr", 0.7112, 0.3066, 0.8258], ["O", 0.591, 0.3255, 0.6121], ["Sr", 0.8295, 0.7371, 0.646], ["Sr", 0.8298, 0.9918, 0.5876], ["Sr", 0.9929, 0.422, 0.5758], ["O", 0.4792, 0.2655, 0.8049], ["O", 0.0957, 0.8359, 0.9663], ["O", 0.8324, 0.1821, 0.5638], ["Ga", 0.2044, 0.6022, 0.7193], ["Sr", 0.734, 0.5419, 0.5869], ["Sr", 0.1062, 0.0817, 0.9457], ["Sr", 0.2844, 0.8209, 0.9451], ["Ga", 0.6736, 0.6275, 0.7043], ["O", 0.0872, 0.6415, 0.8643], ["Sr", 0.3777, 0.9424, 0.6756], ["Sr", 0.0003, 0.3397, 0.6818], ["O", 0.8609, 0.9859, 0.6533], ["Sr", 0.4048, 0.2477, 0.7162], ["O", 0.4951, 0.9937, 0.9638], ["O", 0.9646, 0.3776, 0.6186], ["O", 0.2448, 0.5842, 0.7522], ["O", 0.7714, 0.5007, 0.8541], ["O", 0.5134, 0.1955, 0.6781]]}, "definitions": "The barrier for holes is the channel's valence edge less the insulator's, and that for electrons is the insulator's conduction edge less the channel's. By our own rule, the glass's valence edge passes over one filled level for every 20 anions, which in oxides usually puts it 0.2 to 0.7 eV under the highest, and with nitrogen can put it further. Its conduction edge passes over up to as many empty levels that are spread over fewer than ten atoms.", "run_times": ["r²SCAN and HSE06 on the channel's crystal (4 atoms): 11 s on 16 vCPUs (Intel Xeon).", "melt, quench and vibrations of the glass with PET-MAD, 6 runs (113 atoms): 2,013 to 2,637 s each on 4 vCPUs (AMD EPYC).", "r²SCAN relaxation of the glass in the DFT code, 6 runs (113 atoms): 392 to 1,132 s each on 16 vCPUs (Intel Xeon).", "levels of the glass in the DFT code, once with HSE06 and twice with dielectric-dependent PBE0, 6 runs (113 atoms): 566 to 2,384 s each on 16 vCPUs (Intel Xeon).", "melt and quench of the insulator on the channel with PET-MAD, 10 runs (290 atoms): 1,496 to 3,274 s each on 16 vCPUs (AMD EPYC).", "r²SCAN relaxation of the stack in the DFT code, 10 runs (380 atoms): 614 to 1,552 s each on 16 vCPUs (Intel Xeon)."]}